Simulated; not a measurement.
{"series": "On surfaces of HfO₂ that end in a halide, Hacac hands one acac to a metal atom, and leaves with one of the surface's halogen atoms", "what_changes": "the face or the site", "about": "These values are gathered from the members' own records, and the series may have further members that aren't given here. A pair of members is compared in the methods that have both. The methods disagree on it if two put it in opposite orders, each by more than any stated margin, and it's otherwise too close to tell if one is within that margin. Signs are counted likewise. A percentage is null where the mean size is within the margin. Agreement between methods doesn't show that they're right.", "quantities": [{"quantity": "the barrier from the lowest earlier minimum on the surface to the saddle, in eV"}, {"quantity": "the saddle's energy from the gas, in eV"}, {"quantity": "the adsorption energy, in eV", "methods_and_checks": ["A model of a step in thermal atomic layer etching. Materials and reagents are varied systematically, so this pair needn't be a known or workable etch. A star marks what is bound to the surface. Each gas is the one written molecule, though some would condense or form dimers, as those of Al and Ga do strongly. Plane-wave PAW DFT on slabs in the DFT code, with no zero-point terms. A learned potential proposed the structures, r²SCAN+rVV10 converged them, and any other method is a single point on those. This sort missed our check against the temperatures at which chlorosilanes begin to exchange Cl for F on fluoride powders, which tests only an order. Over 14 cases, the path's highest point over the free reagent in r²SCAN+rVV10 put 16 of 22 like pairs (73%) in the measured order, where the mark was 75% and chance gives 50%. No other reagent or sort of surface was tested. Si(CH₃)₄, which doesn't react, lay above SiCl₄ on 5 of the 5 fluorides that have both values, where the mark was 5 of 6. No single step's measured barrier was found. RPBE has no dispersion term, so can put a state that dispersion binds, as it does a large adsorbed molecule, far too high. The methods' agreement is therefore also counted without it. A search with twice the effort and another seed led DFT to a highest saddle or a product over 0.1 eV lower in 8 of 28 repeated cases (by up to 1.19 eV), and to another sort of outcome in 3. On bare oxides alone, it found a lower one in 4 of 7. "], "members": [{"member": "amorphous HfO₂ with 6.7 F per nm²", "note": "F* + Hacac → acac* + HF. acac is acetylacetonate. The whole face can rebuild to a lower form. Its starting surface lies 0.2 eV above its lowest form. Its own record lists a doubt.", "r²SCAN+rVV10": -1.64, "HSE06-D3(BJ)": -1.62, "rev-vdW-DF2": -1.38, "RPBE": -0.56, "ωB97M-V": -1.63}, {"member": "chlorinated monoclinic HfO₂(-111), with 9.2 Cl per nm²", "note": "Cl* + Hacac → acac* + HCl. acac is acetylacetonate. It's on the prepared surface, which can rebuild to a lower form. Its own record lists a doubt.", "r²SCAN+rVV10": -0.56, "HSE06-D3(BJ)": -0.62, "rev-vdW-DF2": -0.48, "RPBE": 0.3, "ωB97M-V": -0.63}, {"member": "fluorinated monoclinic HfO₂(-111), with 18.3 F per nm²", "note": "F* + Hacac → acac* + HF. acac is acetylacetonate. It's on the prepared surface, which can rebuild to a lower form. Its own record lists a doubt.", "r²SCAN+rVV10": -1.44, "HSE06-D3(BJ)": -1.48, "rev-vdW-DF2": -1.15, "RPBE": 0.11, "ωB97M-V": -1.52}], "agreement": {"margin": 0.03, "all methods but RPBE": {"on_each_member's_sign": {"agree": 3, "disagree": 0}, "on_each_pair's_order": {"agree": 3, "disagree": 0}}, "all methods": {"on_each_member's_sign": {"agree": 1, "disagree": 2}, "on_each_pair's_order": {"agree": 3, "disagree": 0}}, "HSE06-D3(BJ) against r²SCAN+rVV10": {"on_each_member's_sign": {"agree": 3, "disagree": 0}, "on_each_pair's_order": {"agree": 3, "disagree": 0}, "mean_difference": -0.0267, "mean_absolute_difference_as_percent_of_the_mean_size": 3.3, "mean_absolute_difference_in_changes_between_members_as_percent_of_their_mean_size": 7.4}, "rev-vdW-DF2 against r²SCAN+rVV10": {"on_each_member's_sign": {"agree": 3, "disagree": 0}, "on_each_pair's_order": {"agree": 3, "disagree": 0}, "mean_difference": 0.21, "mean_absolute_difference_as_percent_of_the_mean_size": 17.3, "mean_absolute_difference_in_changes_between_members_as_percent_of_their_mean_size": 19.4}, "ωB97M-V against r²SCAN+rVV10": {"on_each_member's_sign": {"agree": 3, "disagree": 0}, "on_each_pair's_order": {"agree": 3, "disagree": 0}, "mean_difference": -0.0467, "mean_absolute_difference_as_percent_of_the_mean_size": 4.4, "mean_absolute_difference_in_changes_between_members_as_percent_of_their_mean_size": 8.3}, "RPBE against r²SCAN+rVV10": {"on_each_member's_sign": {"agree": 1, "disagree": 2}, "on_each_pair's_order": {"agree": 3, "disagree": 0}, "mean_difference": 1.16, "mean_absolute_difference_as_percent_of_the_mean_size": 95.9, "mean_absolute_difference_in_changes_between_members_as_percent_of_their_mean_size": 63.9}}}, {"quantity": "the reaction energy, in eV", "methods_and_checks": ["A model of a step in thermal atomic layer etching. Materials and reagents are varied systematically, so this pair needn't be a known or workable etch. A star marks what is bound to the surface. Each gas is the one written molecule, though some would condense or form dimers, as those of Al and Ga do strongly. Plane-wave PAW DFT on slabs in the DFT code, with no zero-point terms. A learned potential proposed the structures, r²SCAN+rVV10 converged them, and any other method is a single point on those. This sort missed our check against the temperatures at which chlorosilanes begin to exchange Cl for F on fluoride powders, which tests only an order. Over 14 cases, the path's highest point over the free reagent in r²SCAN+rVV10 put 16 of 22 like pairs (73%) in the measured order, where the mark was 75% and chance gives 50%. No other reagent or sort of surface was tested. Si(CH₃)₄, which doesn't react, lay above SiCl₄ on 5 of the 5 fluorides that have both values, where the mark was 5 of 6. No single step's measured barrier was found. RPBE has no dispersion term, so can put a state that dispersion binds, as it does a large adsorbed molecule, far too high. The methods' agreement is therefore also counted without it. A search with twice the effort and another seed led DFT to a highest saddle or a product over 0.1 eV lower in 8 of 28 repeated cases (by up to 1.19 eV), and to another sort of outcome in 3. On bare oxides alone, it found a lower one in 4 of 7. "], "members": [{"member": "amorphous HfO₂ with 6.7 F per nm²", "note": "F* + Hacac → acac* + HF. acac is acetylacetonate. The whole face can rebuild to a lower form. The surfaces before and after are each in the lowest form that was found with the ligand on that atom, and not the path's own. In that form, 1 of the surface's own F has gone to a new site, and that state's energy includes this, on which the methods can differ much. Any moves count from a rebuilt surface, 0.21 eV below the prepared one in r²SCAN+rVV10, in which the Hf atom has 5 F and 1 O as neighbours. An O and an F beside that atom have traded sites. r²SCAN+rVV10 chose those forms, and in RPBE the path's own product is lower. Its own record lists a doubt.", "r²SCAN+rVV10": -0.43, "rev-vdW-DF2": -0.13, "RPBE": 1.25, "HSE06-D3(BJ)": -0.4, "ωB97M-V": -0.55}, {"member": "chlorinated monoclinic HfO₂(-111), with 9.2 Cl per nm²", "note": "No reliable value was found."}, {"member": "fluorinated monoclinic HfO₂(-111), with 18.3 F per nm²", "note": "F* + Hacac → acac* + HF. acac is acetylacetonate. It's on the prepared surface, which can rebuild to a lower form. Its own record lists a doubt.", "r²SCAN+rVV10": -0.54, "HSE06-D3(BJ)": -0.63, "rev-vdW-DF2": -0.31, "RPBE": 0.92, "ωB97M-V": -0.74}], "agreement": {"margin": 0.03, "all methods but RPBE": {"on_each_member's_sign": {"agree": 2, "disagree": 0}, "on_each_pair's_order": {"agree": 1, "disagree": 0}}, "all methods": {"on_each_member's_sign": {"agree": 0, "disagree": 2}, "on_each_pair's_order": {"agree": 1, "disagree": 0}}, "rev-vdW-DF2 against r²SCAN+rVV10": {"on_each_member's_sign": {"agree": 2, "disagree": 0}, "on_each_pair's_order": {"agree": 1, "disagree": 0}, "mean_difference": 0.265, "mean_absolute_difference_as_percent_of_the_mean_size": 54.6, "mean_absolute_difference_in_changes_between_members_as_percent_of_their_mean_size": 63.6}, "HSE06-D3(BJ) against r²SCAN+rVV10": {"on_each_member's_sign": {"agree": 2, "disagree": 0}, "on_each_pair's_order": {"agree": 1, "disagree": 0}, "mean_difference": -0.03, "mean_absolute_difference_as_percent_of_the_mean_size": 12.4, "mean_absolute_difference_in_changes_between_members_as_percent_of_their_mean_size": 109.1}, "ωB97M-V against r²SCAN+rVV10": {"on_each_member's_sign": {"agree": 2, "disagree": 0}, "on_each_pair's_order": {"agree": 1, "disagree": 0}, "mean_difference": -0.16, "mean_absolute_difference_as_percent_of_the_mean_size": 33.0, "mean_absolute_difference_in_changes_between_members_as_percent_of_their_mean_size": 72.7}, "RPBE against r²SCAN+rVV10": {"on_each_member's_sign": {"agree": 0, "disagree": 2}, "on_each_pair's_order": {"agree": 1, "disagree": 0}, "mean_difference": 1.57, "mean_absolute_difference_as_percent_of_the_mean_size": 323.7, "mean_absolute_difference_in_changes_between_members_as_percent_of_their_mean_size": 200.0}}}]}